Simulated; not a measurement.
{"formula": "C12H13N2O8V", "space_group": "P-1", "property": "effective masses", "method": {"name": "r²SCAN+rVV10 without spin–orbit coupling or phonons, as the bare bands' conductivity masses, averaged over each edge's carriers at 300 K", "program": "The DFT code and BoltzTraP2 26.3.1"}, "notes": ["A carrier's mass is the harmonic mean over directions.", "The distance to the next band is the least at one k-point, among the states within 0.1 eV of the edge.", "A density-of-states mass gives the effective density of states at 300 K, and can lie under the conductivity mass where a band isn't parabolic.", "Values are capped at 50 mₑ. A heavier mass is only rough, and the interpolation's noise can make it far too light.", "Coordinates of k are in the reciprocal axes of the conventional cell.", "The remaining notes are on the crystal's structure and ground state.", "In a crystal of molecules, the gap in r²SCAN+rVV10 was typically 35 to 45% narrower than by G₀W₀ in our tests."], "caution": "Some of these results are doubtful; see the notes after them.", "values": {"electron_mass_mₑ": 5.6, "electron_masses_by_direction_mₑ": {"at 18° from [110]": 3.3, "at 6° from [1−10]": 4.3, "normal to the ab plane": "over 50"}, "electron_density_of_states_mass_mₑ": 5.2, "effective_density_of_conduction_states_at_300_K_per_cm3": 3e+20, "conduction_bottom_at": "Γ", "distance_to_the_next_conduction_band_eV": 0.15, "hole_mass_mₑ": 30, "hole_masses_by_direction_mₑ": {"at 2° from a": 14, "normal to the ac plane": "over 50", "at 6° from c": "over 50"}, "hole_density_of_states_mass_mₑ": 14, "effective_density_of_valence_states_at_300_K_per_cm3": 1.3e+21, "valence_top_at": "zone-boundary point k = (0.5, 0, 0)", "distance_to_the_next_valence_band_eV": 0.0}, "structure": {"cell": {"a": 6.547, "b": 8.048, "c": 13.607, "alpha": 103.74, "beta": 97.57, "gamma": 96.06}, "sites": [["N", "2i", 0.2079, 0.3808, 0.3766], ["N", "2i", 0.2758, 0.4704, 0.9108], ["H", "2i", 0.0917, 0.0677, 0.8799], ["H", "2i", 0.1493, 0.9504, 0.295], ["H", "2i", 0.2046, -0.015, 0.4843], ["H", "2i", 0.2048, 0.4477, 0.0509], ["H", "2i", 0.2555, 0.2805, 0.6023], ["H", "2i", 0.2527, 0.3337, 0.8858], ["H", "2i", 0.2461, 0.0756, 0.8024], ["H", "2i", 0.2339, 0.7689, 0.1208], ["H", "2i", 0.3181, 0.9585, 0.0061], ["H", "2i", 0.353, 0.5, 0.7731], ["H", "2i", 0.3353, 0.8849, 0.6602], ["H", "2i", 0.39, 0.8244, 0.8314], ["H", "2i", 0.4299, 0.0842, 0.6864], ["V", "2i", 0.2109, 0.5983, 0.3168], ["C", "2i", 0.1568, 0.2375, 0.2034], ["C", "2i", 0.1763, 0.0774, 0.3478], ["C", "2i", 0.1792, 0.2251, 0.3121], ["C", "2i", 0.2049, 0.0975, 0.4534], ["C", "2i", 0.2347, 0.262, 0.5201], ["C", "2i", 0.2361, 0.4026, 0.4777], ["C", "2i", 0.2433, 0.5383, 0.0064], ["C", "2i", 0.2598, 0.7151, 0.0434], ["C", "2i", 0.2723, 0.5913, 0.5313], ["C", "2i", 0.3108, 0.8198, 0.9799], ["C", "2i", 0.3295, 0.5679, 0.8484], ["C", "2i", 0.3491, 0.7455, 0.8821], ["O", "2i", 0.0034, 0.6805, 0.2903], ["O", "2i", 0.1298, 0.1108, 0.13], ["O", "2i", 0.1708, 0.3969, 0.1969], ["O", "2i", 0.2233, 0.1284, 0.8729], ["O", "2i", 0.2604, 0.6886, 0.4679], ["O", "2i", 0.3119, 0.6449, 0.6251], ["O", "2i", 0.3075, 1.0028, 0.6854], ["O", "2i", 0.4114, 0.71, 0.2918]], "relaxed_in": "r²SCAN+rVV10", "starting_structure": "a measured one from the Crystallography Open Database"}, "ground_state": {"method": "r²SCAN+rVV10", "program": "dft", "energy_above_hull_meV_per_atom": 180, "magnetic_order": "none"}, "notes_on_the_results": {"notes": ["Electrons, whose edge lies at Γ: 3.29 mₑ at 18° from [110], 4.26 at 6° from [1−10] and 2200 normal to the ab plane, with a harmonic mean of 5.56. Their density-of-states mass, with all bands and valleys, is 5.20 mₑ. At the edge's own wavevector, the next band lies 0.33 eV higher. Among the states within 0.1 eV of the edge, that vertical distance falls to about 0.15 eV.", "Holes, whose edge lies at the zone-boundary point k = (0.5, 0, 0): 14.4 mₑ at 2° from a, 57 normal to the ac plane and 72 at 6° from c, with a harmonic mean of 29.8. Their density-of-states mass, with all bands and valleys, is 14.1 mₑ. At the edge's own wavevector, the next band lies 0.02 eV lower. Among the states within 0.1 eV of the edge, that vertical distance falls to zero.", "HSE06 puts the valence top near k = (0.33, 0, 0), so the holes' masses may differ from these.", "The remaining notes are on the crystal's structure and ground state.", "Its volume ends 5% smaller than in the measured structure from which it began. The calculation leaves out thermal and zero-point expansion."], "on_the_method": {"known_error": "We have no test on crystals of molecules or on bands as narrow as its electrons' and holes', whose masses depend strongly on the functional, and whose real carriers often hop as small polarons."}}, "run_times": {"this_property": ["r²SCAN+rVV10 single point with band energies, 4 runs (72 atoms, 18 k-points): from 46 s (bands at 53 k-points) to 2.2 min (bands at 320 k-points) on 16 vCPUs (Intel Xeon), summing to 6.2 min.", "BoltzTraP2, band interpolation and Boltzmann transport (72 atoms, 12 bands, 309 irreducible k-points): 4 s on 4 vCPUs (AMD EPYC).", "Together these used 99 vCPU-minutes."]}}